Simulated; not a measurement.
{"formula": "C18H16Cl2N4Pd", "space_group": "P-1", "property": "electric field gradients and quadrupole couplings", "method": {"name": "r²SCAN+rVV10", "program": "dft", "known_error": "In our tests on 74 crystals, 83 quadrupole couplings of various elements lay typically 10% from the measured ones, and within 25% four times in five, though small ones can be far off."}, "notes": ["The gradients are for atoms at rest. Vzz is the tensor's principal value of largest size. A coupling is the size of eQVzz/h, for the isotope's tabulated quadrupole moment Q (Stone, IAEA, INDC(NDS)-0833, 2021). A site's number counts its element's sites in the structure's order.", "Our tests had no ²H, and no ¹⁴N in a molecule. Where water or a CH₃, NH₃ or NH₄ group turns, a measured coupling is an average, and can be far smaller.", "The remaining notes are on the crystal's structure and ground state.", "In a crystal of molecules, the gap in r²SCAN+rVV10 was typically 35 to 45% narrower than by G₀W₀ in our tests."], "caution": "Some of these results are doubtful; see the notes after them.", "values": {"sites": {"N1": {"Vzz_1e21_V_per_m2": 2.89, "asymmetry": 0.95, "isotope": "14N", "quadrupole_coupling_size_MHz": 1.43, "highest_NQR_line_MHz": 1.41}, "N2": {"Vzz_1e21_V_per_m2": -4.79, "asymmetry": 0.13, "isotope": "14N", "quadrupole_coupling_size_MHz": 2.37, "highest_NQR_line_MHz": 1.85}, "H1": {"Vzz_1e21_V_per_m2": 2.89, "asymmetry": 0.06, "isotope": "2H", "quadrupole_coupling_size_MHz": 0.2, "highest_NQR_line_MHz": 0.153}, "H2": {"Vzz_1e21_V_per_m2": 2.96, "asymmetry": 0.1, "isotope": "2H", "quadrupole_coupling_size_MHz": 0.204, "highest_NQR_line_MHz": 0.158}, "H3": {"Vzz_1e21_V_per_m2": 2.83, "asymmetry": 0.06, "isotope": "2H", "quadrupole_coupling_size_MHz": 0.196, "highest_NQR_line_MHz": 0.15}, "H4": {"Vzz_1e21_V_per_m2": 2.91, "asymmetry": 0.05, "isotope": "2H", "quadrupole_coupling_size_MHz": 0.201, "highest_NQR_line_MHz": 0.153}, "H5": {"Vzz_1e21_V_per_m2": 2.99, "asymmetry": 0.08, "isotope": "2H", "quadrupole_coupling_size_MHz": 0.207, "highest_NQR_line_MHz": 0.159}, "H6": {"Vzz_1e21_V_per_m2": 2.79, "asymmetry": 0.08, "isotope": "2H", "quadrupole_coupling_size_MHz": 0.193, "highest_NQR_line_MHz": 0.149}, "H7": {"Vzz_1e21_V_per_m2": 2.93, "asymmetry": 0.1, "isotope": "2H", "quadrupole_coupling_size_MHz": 0.202, "highest_NQR_line_MHz": 0.157}, "H8": {"Vzz_1e21_V_per_m2": 2.78, "asymmetry": 0.05, "isotope": "2H", "quadrupole_coupling_size_MHz": 0.192, "highest_NQR_line_MHz": 0.146}, "Pd": {"Vzz_1e21_V_per_m2": null}, "C1": {"Vzz_1e21_V_per_m2": -1.76, "asymmetry": 0.53}, "C2": {"Vzz_1e21_V_per_m2": 2.51, "asymmetry": 0.37}, "C3": {"Vzz_1e21_V_per_m2": -2.27, "asymmetry": 0.16}, "C4": {"Vzz_1e21_V_per_m2": 3.37, "asymmetry": 0.11}, "C5": {"Vzz_1e21_V_per_m2": -2.58, "asymmetry": 0.63}, "C6": {"Vzz_1e21_V_per_m2": 2.85, "asymmetry": 0.22}, "C7": {"Vzz_1e21_V_per_m2": -3.07, "asymmetry": 0.46}, "C8": {"Vzz_1e21_V_per_m2": 2.64, "asymmetry": 0.24}, "C9": {"Vzz_1e21_V_per_m2": 3.17, "asymmetry": 0.05}, "Cl": {"Vzz_1e21_V_per_m2": 19.0, "asymmetry": 0.16, "Vzz_axis": "towards a neighbouring Pd", "isotope": "35Cl", "quadrupole_coupling_size_MHz": 37.6, "highest_NQR_line_MHz": 18.9}}}, "structure": {"cell": {"a": 7.019, "b": 7.688, "c": 9.459, "alpha": 106.61, "beta": 99.63, "gamma": 115.42}, "sites": [["N", "2i", 0.1614, 0.8729, 0.8918], ["N", "2i", 0.3161, 0.7833, 0.7231], ["H", "2i", 0.0449, 0.6443, 0.4366], ["H", "2i", 0.1394, 0.9452, 0.6895], ["H", "2i", 0.141, 0.5833, 0.1949], ["H", "2i", 0.1898, 0.2141, 0.5376], ["H", "2i", 0.2625, 0.7545, 0.0515], ["H", "2i", 0.286, 0.1523, 0.2929], ["H", "2i", 0.463, 0.646, 0.8412], ["H", "2i", 0.4743, 0.3434, 0.7925], ["Pd", "1a", 0, 0, 0], ["C", "2i", 0.193, 0.8742, 0.758], ["C", "2i", 0.2129, 0.6768, 0.4418], ["C", "2i", 0.2664, 0.7772, 0.9448], ["C", "2i", 0.2678, 0.6427, 0.3062], ["C", "2i", 0.3646, 0.7215, 0.8412], ["C", "2i", 0.3576, 0.2456, 0.5427], ["C", "2i", 0.3742, 0.7493, 0.5848], ["C", "2i", 0.4104, 0.2118, 0.4059], ["C", "2i", 0.4826, 0.6819, 0.3135], ["Cl", "2i", 0.139, 0.2689, 0.9157]], "relaxed_in": "r²SCAN+rVV10", "starting_structure": "a measured one from the Crystallography Open Database"}, "ground_state": {"method": "r²SCAN+rVV10", "program": "dft", "energy_above_hull_meV_per_atom": 224, "magnetic_order": "none"}, "notes_on_the_results": {"notes": ["In 10²¹ V/m², Vzz comes out as −9.89 (asymmetry 0.40) at Pd. That isn't given as a value, since it's what is left of large parts that cancel, on which our codes have disagreed.", "By Löwdin's projections, Cl's p orbital along the axis of Vzz holds 1.64 electrons, and the two across it 1.96 each on average. These counts move charge from anions to cations, so they compare only between sites with like neighbours, and to about 0.03 electron. In our tests such counts followed large changes of a gradient, but not always those of about 10%.", "Where the asymmetry is near 1, Vzz's sign and axis say little."]}, "run_times": {"this_property": ["r²SCAN+rVV10 single point with electric field gradients (41 atoms, 100 k-points): 17 s on 16 vCPUs (AMD EPYC).", "r²SCAN+rVV10 single point (41 atoms, 100 k-points): 27 s on 16 vCPUs (AMD EPYC).", "Together these used 12 vCPU-minutes."]}}